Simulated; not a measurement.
{"series": "Rh(Cp)* → Rh(cyclo[CCHCHCHCH])* + H* (Cp is cyclopentadienyl, C5H5), on the clean faces of conductors", "what_changes": "the face", "about": "These values are gathered from the members' own records, and the series may have further members that aren't given here. A pair of members is compared in the methods that have both. The methods disagree on it if two put it in opposite orders, each by more than any stated margin, and it's otherwise too close to tell if one is within that margin. Signs are counted likewise. A percentage is null where the mean size is within the margin. Agreement between methods doesn't show that they're right.", "quantities": [{"quantity": "the reaction's energy, in eV", "methods_and_checks": ["Plane-wave PAW DFT. rev-vdW-DF2 made the structures and vibrations, from starts that learned potentials proposed, and r²SCAN+rVV10, optB88-vdW and RPBE are single points on those structures. optB88-vdW is close kin to rev-vdW-DF2, so their agreement shows little, and RPBE has no dispersion, so it binds large fragments too weakly. A star marks what is adsorbed. Each fragment is alone in its cell on a clean face, where a film that grows is crowded and rough. Energies are electronic, with no zero-point energy unless they say so. Against 9 binding energies of H, O and small molecules on Ru, Rh and Ir, derived from measurements, the mean absolute error was 0.33 eV (29% of the mean size) in rev-vdW-DF2, 0.49 (43%) in r²SCAN+rVV10, 0.33 (29%) in optB88-vdW and 0.29 (25%) in RPBE. In rev-vdW-DF2, all of them were too strong. RPBE's error is mostly that of NH₃ and two alkanes, which it binds too weakly or not at all. In rev-vdW-DF2, 7 differences between them of over 0.2 eV (0.61 on average) were 25% off, and 100% had the right sign. So rev-vdW-DF2 missed our pass mark (0.2 eV and 25%, with differences under 50% off and 85% right in sign). Trends between faces are barely tested. No measured case had a halogen, a precursor or a large ligand, or was on Mo or a compound. In all 26 whole reactions that were checked against tabulated enthalpies (of metal halides, carbonyls and RuO₄), all four methods put the way from the gaseous precursor to the film too far uphill, by a mean 1.6 to 1.9 eV a molecule (47% to 57% of the mean size). Their spread doesn't show this error, and how it's shared among the steps is unknown."], "members": [{"member": "MnP-type RhSi(011)", "rev-vdW-DF2": 0.37, "r²SCAN+rVV10": 0.38, "optB88-vdW": 0.35, "RPBE": 0.83}, {"member": "Rh(100)", "note": "Rh(cyclo[CCHCHCHCH])* has a ring that lies on the slab, and holds its Rh by only one carbon, so it's well on the way to splitting.", "rev-vdW-DF2": -0.11, "r²SCAN+rVV10": -0.31, "optB88-vdW": 0.04, "RPBE": 0.63}, {"member": "Rh(111)", "note": "Rh(cyclo[CCHCHCHCH])* has a ring that lies on the slab, and holds its Rh by only one carbon, so it's well on the way to splitting.", "rev-vdW-DF2": -0.08, "r²SCAN+rVV10": -0.23, "optB88-vdW": 0.07, "RPBE": 0.65}, {"member": "Rh(211)", "note": "Rh(Cp)* has a ring that lies on the slab, and holds its Rh by only one carbon, so it's well on the way to splitting. Rh(cyclo[CCHCHCHCH])* has a ring that lies on the slab, and holds its Rh by only one carbon, so it's well on the way to splitting.", "rev-vdW-DF2": 0.17, "r²SCAN+rVV10": 0.11, "optB88-vdW": 0.24, "RPBE": 0.36}, {"member": "RhAl(110)", "rev-vdW-DF2": 0.7, "r²SCAN+rVV10": 0.66, "optB88-vdW": 0.84, "RPBE": 1.01}], "agreement": {"margin": 0.05, "all methods but RPBE": {"on_each_member's_sign": {"agree": 3, "disagree": 1, "too_close_to_tell": 1}, "on_each_pair's_order": {"agree": 9, "disagree": 0, "too_close_to_tell": 1}}, "all methods": {"on_each_member's_sign": {"agree": 3, "disagree": 2}, "on_each_pair's_order": {"agree": 7, "disagree": 2, "too_close_to_tell": 1}}, "r²SCAN+rVV10 against rev-vdW-DF2": {"on_each_member's_sign": {"agree": 5, "disagree": 0}, "on_each_pair's_order": {"agree": 9, "disagree": 0, "too_close_to_tell": 1}, "mean_difference": -0.088, "mean_absolute_difference_as_percent_of_the_mean_size": 32.2, "mean_absolute_difference_in_changes_between_members_as_percent_of_their_mean_size": 25.6}, "optB88-vdW against rev-vdW-DF2": {"on_each_member's_sign": {"agree": 3, "disagree": 1, "too_close_to_tell": 1}, "on_each_pair's_order": {"agree": 9, "disagree": 0, "too_close_to_tell": 1}, "mean_difference": 0.098, "mean_absolute_difference_as_percent_of_the_mean_size": 37.1, "mean_absolute_difference_in_changes_between_members_as_percent_of_their_mean_size": 20.3}, "RPBE against rev-vdW-DF2": {"on_each_member's_sign": {"agree": 3, "disagree": 2}, "on_each_pair's_order": {"agree": 7, "disagree": 2, "too_close_to_tell": 1}, "mean_difference": 0.486, "mean_absolute_difference_as_percent_of_the_mean_size": 169.9, "mean_absolute_difference_in_changes_between_members_as_percent_of_their_mean_size": 73.4}}}, {"quantity": "the barrier, as the rise from the reactants to the highest of them, the top and the products, in eV", "methods_and_checks": ["Plane-wave PAW DFT. rev-vdW-DF2 made the structures and vibrations, from starts that learned potentials proposed, and r²SCAN+rVV10, optB88-vdW and RPBE are single points on those structures. optB88-vdW is close kin to rev-vdW-DF2, so their agreement shows little, and RPBE has no dispersion, so it binds large fragments too weakly. A star marks what is adsorbed. Each fragment is alone in its cell on a clean face, where a film that grows is crowded and rough. Energies are electronic, with no zero-point energy unless they say so. Against 15 barriers of small molecules on Ru, Rh, Ir and NiAl, derived from measurements (three are those of functionals that match molecular beams, one of them RPBE), the mean absolute error was 0.41 eV (46% of the mean size) in rev-vdW-DF2, 0.50 (55%) in r²SCAN+rVV10, 0.35 (39%) in optB88-vdW and 0.16 (18%) in RPBE. On average rev-vdW-DF2 put the 7 from the gas 0.56 eV (77%) too low, the 5 splittings on the surface 0.29 eV (31%) too low and the 3 recombinations 0.28 eV (22%) too high. In rev-vdW-DF2, 29 differences between them of over 0.2 eV (0.87 on average) were 58% off, and 86% had the right sign. So rev-vdW-DF2 missed our pass mark (0.2 eV and 25%, with differences under 50% off and 85% right in sign). RPBE met it. Trends between faces are barely tested. No measured case had a halogen, a precursor or a large ligand, or was on Mo or a silicide. In all 26 whole reactions that were checked against tabulated enthalpies (of metal halides, carbonyls and RuO₄), all four methods put the way from the gaseous precursor to the film too far uphill, by a mean 1.6 to 1.9 eV a molecule (47% to 57% of the mean size). Their spread doesn't show this error, and how it's shared among the steps is unknown."], "members": [{"member": "MnP-type RhSi(011)", "rev-vdW-DF2": 1.66, "r²SCAN+rVV10": 1.82, "optB88-vdW": 1.7, "RPBE": 2.05}, {"member": "Rh(100)", "note": "Rh(cyclo[CCHCHCHCH])* has a ring that lies on the slab, and holds its Rh by only one carbon, so it's well on the way to splitting.", "rev-vdW-DF2": 0.81, "r²SCAN+rVV10": 0.69, "optB88-vdW": 0.97, "RPBE": 1.46}, {"member": "Rh(111)", "note": "Rh(cyclo[CCHCHCHCH])* has a ring that lies on the slab, and holds its Rh by only one carbon, so it's well on the way to splitting.", "rev-vdW-DF2": 1.13, "r²SCAN+rVV10": 1.13, "optB88-vdW": 1.23, "RPBE": 1.47}, {"member": "Rh(211)", "note": "Rh(Cp)* has a ring that lies on the slab, and holds its Rh by only one carbon, so it's well on the way to splitting. Rh(cyclo[CCHCHCHCH])* has a ring that lies on the slab, and holds its Rh by only one carbon, so it's well on the way to splitting.", "rev-vdW-DF2": 1.01, "r²SCAN+rVV10": 1.05, "optB88-vdW": 1.05, "RPBE": 1.06}, {"member": "RhAl(110)", "rev-vdW-DF2": 1.34, "r²SCAN+rVV10": 1.36, "optB88-vdW": 1.47, "RPBE": 1.65}], "agreement": {"margin": 0.05, "all methods but RPBE": {"on_each_member's_sign": {"agree": 5, "disagree": 0}, "on_each_pair's_order": {"agree": 10, "disagree": 0}}, "all methods": {"on_each_member's_sign": {"agree": 5, "disagree": 0}, "on_each_pair's_order": {"agree": 8, "disagree": 1, "too_close_to_tell": 1}}, "r²SCAN+rVV10 against rev-vdW-DF2": {"on_each_member's_sign": {"agree": 5, "disagree": 0}, "on_each_pair's_order": {"agree": 10, "disagree": 0}, "mean_difference": 0.02, "mean_absolute_difference_as_percent_of_the_mean_size": 5.7, "mean_absolute_difference_in_changes_between_members_as_percent_of_their_mean_size": 29.6}, "optB88-vdW against rev-vdW-DF2": {"on_each_member's_sign": {"agree": 5, "disagree": 0}, "on_each_pair's_order": {"agree": 10, "disagree": 0}, "mean_difference": 0.094, "mean_absolute_difference_as_percent_of_the_mean_size": 7.9, "mean_absolute_difference_in_changes_between_members_as_percent_of_their_mean_size": 16.3}, "RPBE against rev-vdW-DF2": {"on_each_member's_sign": {"agree": 5, "disagree": 0}, "on_each_pair's_order": {"agree": 8, "disagree": 1, "too_close_to_tell": 1}, "mean_difference": 0.348, "mean_absolute_difference_as_percent_of_the_mean_size": 29.2, "mean_absolute_difference_in_changes_between_members_as_percent_of_their_mean_size": 63.1}}}]}